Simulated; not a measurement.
{"title": "Selective deposition: HfCl₄ [hafnium tetrachloride] on a layer of the inhibitor hexyne [3-hexyne] on a disordered RuO₂ layer on Ru(0001), with 3.8 OH per nm² (a model of ruthenium's native oxide)", "layer": {"each_molecule_binds_by": "hexyne → C₆H₁₀*", "molecules_in_the_full_cell": 1, "molecules_per_nm2": 0.6, "note": "The layer is taken as given here, whether or not it would form and last at a process's temperature."}, "notation": "A star marks what is bound to the surface, and an inhibitor's group is written as its formula in square brackets.", "series": [{"series": "Selective deposition: HfCl₄ [hafnium tetrachloride] on a layer of hexyne [3-hexyne] on each surface", "what_changes": "the surface"}, {"series": "Selective deposition: each precursor on a layer of hexyne [3-hexyne] on a disordered RuO₂ layer on Ru(0001), with 3.8 OH per nm² (a model of ruthenium's native oxide)", "what_changes": "the precursor"}, {"series": "Selective deposition: HfCl₄ [hafnium tetrachloride] on a layer of each inhibitor on a disordered RuO₂ layer on Ru(0001), with 3.8 OH per nm² (a model of ruthenium's native oxide)", "what_changes": "the inhibitor"}], "method": {"slab": "The slab has 3 atomic layers of the metal, of which the lowest is held at the bulk's places, under 16 formula units of RuO₂ that a learned potential cooled from 1400 K. r²SCAN+rVV10 chose the places of three split water molecules, and then relaxed shaken forms and the potential's annealed ones, until 60 further shakes gained under 0.02 eV. Learned potentials proposed the layer's packing. For this record DFT relaxed all but the 25 held atoms of the slab's 148 (Ru₉₁C₆H₁₆O₃₅), in a periodic cell of 13.49 by 13.49 Å at 120° (1.57 nm²) that is 25 Å high.", "dft": "Plane-wave PAW DFT, with a cutoff of 540 eV (around which the plane waves fade out), the single k-point (0.25, 0.25), Gaussian smearing of 0.2 eV and a dipole correction. Each gas is one molecule in a box, at the same cutoff. Structures were converged on r²SCAN+rVV10's own forces, to 0.05 eV/Å, or at worst 0.1, unless a doubt says otherwise, by our optimiser, in which a learned potential only chooses the next point. Each energy is then a single point with a search for lower electronic states, magnetic ones included. The values in optB88-vdW and rev-vdW-DF2 are such single points on r²SCAN+rVV10's structures, and not those methods' own minima or saddles.", "search": "The structures were proposed by the potential PET-MAD (PET-MAD-S 1.6, learned from r²SCAN without spin), with D3(BJ) added. For binding, the whole precursor was dropped on the layer from up to 32 starts, and the lowest were briefly annealed with the layer. A reaction's own start counts as bound too, unless the potential's way in to it has a hump that would hinder it. A lower start behind such a hump is noted, or listed as a reaction if it binds by over 1.8 eV. Each search's energies count from the lowest, in DFT, of a few forms of the layer alone, among them any lower one that it had itself made. These reactions were searched, unless a note says otherwise: the sort that is fastest on the clean face and up to two others, at the roomiest places that the layer leaves, and the likeliest of a few sorts of attack on the inhibitor. For each, the precursor was lowered into the layer from up to 32 starts, held with its bonds half made, and annealed. The lowest structures were climbed to saddles, or scanned along those bonds. Where the top was low, the precursor was also drawn back out by stages, to look for a higher point on its way in. DFT then converged the best path's top and its products, but didn't follow the path between them. A saddle has a negative curvature in DFT along the reacting bonds, and may have soft unstable motions besides. Where none was reached, the top is a structure that springs held, without the springs' energy, which can lie above or below the true saddle. Where the way in has a top too, the values are for the one whose free energy at 500 K is estimated to be higher, and each rate takes whichever is higher by its own method and temperature. A second learned potential also annealed some of the best structures, and its structure is used where DFT found that clearly lower. A lower pose or path, or another reaction altogether, may exist.", "warnings": "The optimiser's points go through the program's interface for dynamics, which can warn of a trajectory's energy whenever the search jumps to an unrelated structure. A real change of electronic state at a given structure shows against its single point, and is then listed as a doubt.", "states": "All of these are r²SCAN+rVV10's, unless a key names another method. An atom's number is its place in the cell, and a bonded neighbour is any atom within about 1.3 times the sum of the covalent radii, which at a saddle can be a mere contact. Energies count from the surface before the step, with any arriving gas far away. Atoms' moments are Hirshfeld's. The dipole is the whole cell's, and is positive where its positive end is on top. The room above a site is the mean distance to the inhibitors' nearest heavy atom from points 1.5, 3 and 4.5 Å above it, each counted up to 6 Å. Positions are those of the precursor and the atoms that hold it, with the vacuum along +z.", "rates": "Rates are by transition-state theory, from each named method's energies on r²SCAN+rVV10's structures, with a value for each temperature. The spread is the range of the methods' logarithms. rev-vdW-DF2 and optB88-vdW are close kin, so their agreement shows little. Gases are ideal, with their translation, rigid rotation, symmetry number and spin. Vibrations from the clean face are r²SCAN+rVV10's harmonic ones for the same sort of state without the inhibitor, so they leave out any entropy that crowding takes. Estimated vibrations come from a rule of ours, which turns a gas's rigid motions into soft vibrations and is fitted to calculated ones, so their prefactors are only typical ones. On 919 calculated states, most of them outside that fit, it misses the free energy's thermal part by 12% on average (about 13-fold in a rate at 280 °C), and by far more with bulky ligands, so it's shifted to match a like calculated state where there is one. Every site is taken to cover 0.2 nm², to match the calculated one, to ignore its neighbours and to trap each molecule that strikes it while it's empty. Desorption follows from that by detailed balance. “At once” marks a constant over kT/h, about 10¹³ s⁻¹, where this theory fails and no spread is given. A reaction's rate is how fast an unreacted site is converted for good, if that were its only reaction. A product can fall back until its by-product leaves, or until a further step uses it up, which is assumed to take a second. Only the time that a site spends unreacted is counted, so a rate can exceed that step's. The rate includes the wait for a molecule, so it can't exceed the collisions, and methods that all reach that limit may still differ on the barrier. Tunnelling, other conformers and a weakly bound molecule's free gliding are left out, so the spread isn't the whole error. These are single steps on an ideal face, and not rates of growth."}, "known_errors": ["This method's transition states missed our check against measurements: r²SCAN+rVV10 put 18 of 19, mostly of small molecules on silicon and metals, lower against the gas than experiments do, and was off by 0.38 eV on average (76% of their mean size, or 3.7 decades in a rate at 250 °C), and rev-vdW-DF2 by 0.30 eV (59%). A second check judged r²SCAN+rVV10's mean errors by pass marks that we fixed beforehand. Its measurements are mostly of small molecules, and its desorptions mostly of weakly bound ones, near 200 K. The 55 free-energy barriers to desorption from metals were 22% off, mostly too high, which passes, but is no better than guessing one value for all (rev-vdW-DF2 was 30% off, mostly too low, and misses). Without Au and Ag r²SCAN+rVV10's error is 32%, which would miss. The 31 on bare oxides and graphite were 18% off, which passes (rev-vdW-DF2 was 29% off, and misses). The 20 prefactors of desorption were 1.5 decades off, mostly too high, which only just passes, but is no better than guessing one value for all. The 16 free-energy barriers to a first reaction on metals were 26% off, mostly too low, which misses (rev-vdW-DF2 was 26% off, mostly too low, and misses). The 14 free-energy barriers to a layer's decomposition on metals were 51% off, mostly too high, which misses, and is no better than guessing one value for all (rev-vdW-DF2 was 50% off, and misses). The worst was four times too high, in a perfect layer that left its fragments no free site, and 3 more layers gave no value. The 10 chances that a precursor reacts at a collision were 4.2 decades off, too high in 8, which misses, and is no better than guessing one value for all (rev-vdW-DF2 was 4.0 decades off, too high in 8, and misses). About half of those references are our estimates from the dose that saturates a face, whereas the calculation is for its best site. The 12 chances that H₂ or CH₄ reacts at a collision with a metal were 1.6 decades off, too high in 12, which passes (rev-vdW-DF2 was 1.0 decades off, too high in 10, and passes). The 43 full layers' densities were 27% off, which misses. On metals the outcome was right for 42 of 43 molecules that react on heating, and 18 of 27 that leave whole, which misses. Another 5 of its slowest cases hadn't ended. No rate was checked for a precursor of Mo, Ru or Hf, on a native oxide, or for any precursor on a layer.", "The layer is one packing in a small periodic cell, on an ideal slab, and a missing molecule repeats in every cell. A real layer has a range of gaps, and boundaries and dirt, and can spread aside to make room. A co-reactant can also change it, as by hydrolysing a silane's remaining ligands. So these numbers don't say whether a real film grows. No barrier in a layer has been checked against a measurement.", "Forty cases on layers were searched again, from another seed and with twice the effort. In r²SCAN+rVV10, 76 bound states moved by 0.06 eV on average (5% of the binding), and three were lower by 0.2 to 0.9 eV. 126 reactions' tops moved by 0.15 eV (13% of their mean distance from the gas's level): 12 were lower by 0.2 to 1.3 eV, and 14 higher by 0.2 to 1.0. So the fastest rate at 250 °C moved over a hundredfold on 17 of 75 faces. Both searches share their potentials and their rules for sites, and can miss the same path.", "Outside the rates, energies are electronic ones, extrapolated to no smearing, with no zero-point, thermal or entropy terms and no spin–orbit coupling. They hold for this slab and coverage, and the slab's size wasn't varied for this case.", "These are calculated steps on ideal slabs, and no forecast of whether or where a film grows, even where the methods agree. A rule that we built on such steps called 22 of 50 published cases of selective deposition rightly (44%), where always saying “no selectivity” gets 25."], "on_the_full_layer": {"the_layer_alone": {"room_above_the_roomiest_site_Å": 6.0, "moments_muB": {"cell": -2.0}, "work_function_eV": 4.62, "cell's_moment_by_method_muB": {"r²SCAN+rVV10": 2.0, "rev-vdW-DF2": 0.0, "optB88-vdW": 0.0}, "dipole_e_Å": 0.56}, "binding": {"value": {"quantity": "adsorption energy of the whole precursor, which is negative where it binds", "eV": {"r²SCAN+rVV10": -2.81, "optB88-vdW": -2.39, "rev-vdW-DF2": -2.13}, "agreement": "The slab's 3 methods with dispersion agree on the sign, and span 0.68 eV, or 24% of r²SCAN+rVV10's value."}, "held_by": "bonding of its Hf to the face's O, bonding of its Cl to the face's Ru and hydrogen bonding of its Cl to the face's H", "shortest_distances_Å": {"its Cl to the face's Ru": 2.42, "its Hf to the face's O": 2.02}, "height_of_its_Hf_above_the_undisturbed_layer's_highest_heavy_atom_Å": -1.6, "bader_charge_of_the_bound_molecule_e": 0.05, "notes": ["In optB88-vdW the atoms' moments differ much from r²SCAN+rVV10's in the bound precursor and the layer alone.", "In rev-vdW-DF2 the atoms' moments differ much from r²SCAN+rVV10's in the bound precursor and the layer alone."]}, "reactions": [{"sort": "scission of its Hf–Cl bond", "equation": "HfCl₄ → HfCl₃* + Cl*", "outcome": "DFT converged a saddle, which in the learned potential leads from the whole precursor to the products. On the way in between the inhibitors, the potential found no hump that lay above both its own top of the reaction and a level 1.1 eV under the gas.", "values": [{"quantity": "energy of the saddle, from the layer and the gas apart", "eV": {"r²SCAN+rVV10": -2.25, "optB88-vdW": -2.09, "rev-vdW-DF2": -1.82}, "agreement": "The slab's 3 methods with dispersion agree on the sign, and span 0.43 eV, or 19% of r²SCAN+rVV10's value."}, {"quantity": "barrier, from the bound precursor to the saddle", "eV": {"r²SCAN+rVV10": 0.55, "optB88-vdW": 0.3, "rev-vdW-DF2": 0.32}, "agreement": "The slab's 3 methods with dispersion span 0.25 eV, or 45% of r²SCAN+rVV10's value."}, {"quantity": "reaction energy with all the products on the surface, from the layer and the gas apart", "eV": {"r²SCAN+rVV10": -2.26, "optB88-vdW": -2.1, "rev-vdW-DF2": -1.82}, "agreement": "The slab's 3 methods with dispersion agree on the sign, and span 0.44 eV, or 19% of r²SCAN+rVV10's value."}], "notes": ["In optB88-vdW the atoms' moments differ much from r²SCAN+rVV10's in the reaction's top, the products on the surface and the layer alone.", "In rev-vdW-DF2 the atoms' moments differ much from r²SCAN+rVV10's in the reaction's top, the products on the surface and the layer alone."], "states": [{"state": "the reaction's top", "energy_eV": -2.25, "lengths_Å": {"Hf149–Cl151": 3.27, "Hf149–O101": 2.22, "Cl151–Ru76": 2.43}, "height_of_its_Hf_above_the_undisturbed_layer's_highest_heavy_atom_Å": -1.8, "bonded_neighbours_Å": {"Ru76": "O101 2.00, O122 2.01, O104 2.01, O95 2.10, Cl151 2.43, Ru65 2.65", "O101": "Ru97 1.99, Ru76 2.00, Ru106 2.15, Hf149 2.22", "Hf149": "O122 2.17, O101 2.22, O99 2.58, Cl152 2.34, Cl153 2.34, Cl150 2.37", "Cl151": "Ru76 2.43"}, "bader_charges_e": {"Ru76": 1.16, "O101": -1.02, "Hf149": 2.53, "Cl151": -0.55}, "moments_muB": {"cell": -0.67, "Ru76": -0.19, "O101": -0.01, "Hf149": 0.0, "Cl151": -0.01}, "work_function_eV": 5.49, "dipole_e_Å": -0.2}, {"state": "the products on the surface", "energy_eV": -2.26, "lengths_Å": {"Hf149–Cl151": 3.5, "Hf149–O101": 2.23, "Cl151–Ru76": 2.42}, "height_of_its_Hf_above_the_undisturbed_layer's_highest_heavy_atom_Å": -1.9, "bonded_neighbours_Å": {"Ru76": "O101 2.00, O122 2.00, O104 2.02, O95 2.10, Cl151 2.42, Ru65 2.66", "O101": "Ru97 1.99, Ru76 2.00, Ru106 2.16, Hf149 2.23", "Hf149": "O122 2.21, O101 2.23, O99 2.37, Cl153 2.34, Cl152 2.35, Cl150 2.37", "Cl151": "Ru76 2.42"}, "bader_charges_e": {"Ru76": 1.17, "O101": -1.01, "Hf149": 2.53, "Cl151": -0.54}, "moments_muB": {"cell": -0.6, "Ru76": -0.27, "O101": -0.01, "Hf149": 0.0, "Cl151": -0.01}, "work_function_eV": 5.5, "dipole_e_Å": -0.21}], "positions_Å": {"the reaction's top": "Ru65 1.26 10.03 10.16; Ru76 1.70 9.44 12.71; O95 2.61 10.79 11.38; Ru97 -0.28 7.45 12.57; O99 -1.38 8.69 13.58; O101 1.17 7.89 13.87; O104 2.92 7.97 12.07; Ru106 2.65 6.45 13.27; O122 0.53 10.51 13.95; Hf149 0.27 9.04 15.54; Cl150 1.64 7.53 16.76; Cl151 3.24 9.96 14.51; Cl152 -1.76 8.36 16.48; Cl153 0.59 10.90 16.93"}}], "not_searched": ["No further reaction was searched, since in the learned potential the precursor reacts freely with the face itself."], "rates": {"celsius": [150, 250, 350], "gas_pressure_Pa": 10, "log10_collisions_with_a_site_per_second": [4.2, 4.1, 4.1], "the_whole_molecule": {"vibrations": "estimated", "entropy_of_adsorption_J_per_mol_K_at_250_C_and_1_bar": -207, "desorption": {"log10_prefactor_per_second_at_250_C": 18.7, "arrhenius_activation_energy_eV_at_250_C": {"r²SCAN+rVV10": 2.72, "rev-vdW-DF2": 2.04, "optB88-vdW": 2.3}, "log10_rate_constant_per_second": {"r²SCAN+rVV10": [-13.7, -7.5, -3.3], "rev-vdW-DF2": [-5.6, -1.0, 2.2], "optB88-vdW": [-8.7, -3.4, 0.1], "spread": [8.1, 6.5, 5.5]}}, "log10_share_of_sites_taken_if_it_did_not_react": {"r²SCAN+rVV10": [0.0, 0.0, 0.0], "rev-vdW-DF2": [0.0, 0.0, 0.0], "optB88-vdW": [0.0, 0.0, 0.0], "spread": [0.0, 0.0, 0.0]}}, "reactions": [{"equation": "HfCl₄ → HfCl₃* + Cl*", "note": "By r²SCAN+rVV10 at 150 °C its product mostly falls back, so its rate rests on the assumed further step, and would be higher if that is quicker.", "vibrations": "from the clean face and estimated", "over_its_transition_state_from_the_bound_molecule": {"log10_prefactor_per_second_at_250_C": 13.1, "arrhenius_activation_energy_eV_at_250_C": {"r²SCAN+rVV10": 0.6, "rev-vdW-DF2": 0.36, "optB88-vdW": 0.35}, "log10_rate_constant_per_second": {"r²SCAN+rVV10": [6.0, 7.3, 8.3], "rev-vdW-DF2": [8.8, 9.6, 10.2], "optB88-vdW": [9.0, 9.8, 10.3], "spread": [3.0, 2.5, 2.0]}}, "log10_reverse_rate_constant_per_second": {"r²SCAN+rVV10": [12.5, 12.6, 12.7], "rev-vdW-DF2": [12.5, 12.6, 12.7], "optB88-vdW": [12.5, 12.6, 12.7], "spread": [0.0, 0.0, 0.0]}, "log10_rate_of_first_reaching_its_product_per_site_per_second": {"r²SCAN+rVV10": [4.1, 4.1, 4.1], "rev-vdW-DF2": [4.2, 4.1, 4.1], "optB88-vdW": [4.2, 4.1, 4.1], "spread": [0.1, 0.0, 0.0]}, "log10_rate_per_site_per_second": {"r²SCAN+rVV10": [-6.5, -5.3, -4.4], "rev-vdW-DF2": [-3.7, -3.0, -2.5], "optB88-vdW": [-3.5, -2.8, -2.4], "spread": [3.0, 2.5, 2.0]}}]}}, "notes_on_the_results": {"doubts": ["This is one patch of 1.6 nm², whose sites differ from each other and from other patches', and it has many forms of much the same energy. Its thickness and oxygen content were set, and not calculated. In r²SCAN+rVV10 some of its Ru have weak moments, which weren't checked against a measurement."]}, "run_times": ["annealing of the layer with the learned potential PET-MAD and D3(BJ) (148 atoms): 382 s on 16 vCPUs (Intel Xeon).", "search for the precursor's poses on the layer with the learned potential PET-MAD and D3(BJ) (153 atoms): 1,033 s on 16 vCPUs (AMD EPYC).", "search for the precursor's reaction in the layer with the learned potential PET-MAD and D3(BJ) (153 atoms): 3,105 s on 16 vCPUs (AMD EPYC).", "r²SCAN+rVV10 relaxation of a molecule in the DFT code, with the learned potential PET-MAD choosing the steps (5 atoms): 19 s on 8 vCPUs (AMD EPYC).", "r²SCAN+rVV10 single point of a molecule in the DFT code, with a search for lower electronic states (5 atoms): 35 s on 8 vCPUs (AMD EPYC).", "r²SCAN+rVV10 relaxation, with the learned potential PET-MAD choosing the steps, 5 runs (148 to 153 atoms): 1,293 to 3,028 s each on 16 vCPUs (AMD EPYC, Intel Xeon).", "anneals by molecular dynamics, and relaxations with a learned potential, and not DFT, 3 runs (153 atoms): 87 to 141 s each on one shared H100.", "r²SCAN+rVV10 single point, with a search for lower electronic states, 4 runs (148 to 153 atoms): 1,313 to 2,835 s each on 16 vCPUs (AMD EPYC, Intel Xeon).", "r²SCAN+rVV10 search for a saddle in the DFT code, with the learned potential PET-MAD choosing the steps, 2 runs (153 atoms): 1,558 to 1,951 s each on 16 vCPUs (AMD EPYC).", "rev-vdW-DF2 single point, with a search for lower electronic states, 4 runs (148 to 153 atoms): 451 to 618 s each on 16 vCPUs (AMD EPYC, Intel Xeon).", "optB88-vdW single point, with a search for lower electronic states, 4 runs (148 to 153 atoms): 391 to 741 s each on 16 vCPUs (AMD EPYC, Intel Xeon).", "rev-vdW-DF2 single point of a molecule in the DFT code, with a search for lower electronic states (5 atoms): 25 s on 8 vCPUs (AMD EPYC).", "optB88-vdW single point of a molecule in the DFT code, with a search for lower electronic states (5 atoms): 25 s on 8 vCPUs (AMD EPYC)."]}